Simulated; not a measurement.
{"formula": "BN", "space_group": "F-43m", "property": "a dopant's or impurity's charge states, levels and formation energy", "of": {"defect": "Ru on B's site"}, "series": ["Guests on B's site in BN (F-43m)", "Ru on B's site in different crystals"], "results": {"r²SCAN": {"method": {"name": "r²SCAN supercell at one k-point, searched from several starting structures in PBEsol, corrected for its size, and set against HSE06's band edges, with the energies of the states that are stable or nearly so from a larger supercell of 280 atoms", "program": "VASP 6.6.1 for the supercells and the alignment of the band edges, and our DFT code for the host's permittivities, gap in HSE06 and competing phases, with our own scripts for the search, the relaxations and the size correction", "known_error": "As it's run here, against 33 measured levels of 4d and 5d metals on a site (21 in Si or Ge), this method was 0.18 eV off on average, or 14% of the gap (35% at worst), and mostly too high, where guessing mid-gap is 26% off. Any that it didn't find in the gap (5) count as at its edge. That passed our mark. The tests of the method as it's run here weren't blind: the calculation, and our rules for which values count, were refined after results on those cases had been seen, though nothing was fitted to them. Formation energies were checked only for 8 interstitial 3d metals in Si, and were 0.43 eV (16%) from measured ones on average, and mostly too low.", "formation_energies": "They are VASP's, all lowered by 0.29 eV, which is our DFT code's difference from it on single points at a charge of +1, each with its own elements. That is because VASP's PAW files here are lighter."}, "values": {"host_band_gap_in_HSE06_eV": 5.79, "stable_charges": [2, 1, 0, -1, -2], "transition_levels": [{"charges": "+2/+1", "above_valence_band_eV": 0.09, "below_conduction_band_eV": 5.7}, {"charges": "+1/0", "above_valence_band_eV": 3.53, "below_conduction_band_eV": 2.26}, {"charges": "0/-1", "above_valence_band_eV": 4.66, "below_conduction_band_eV": 1.13}, {"charges": "-1/-2", "above_valence_band_eV": 5.5, "below_conduction_band_eV": 0.29}], "formation_energy_with_fermi_level_at_valence_band_top_eV": {"+2": 5.92, "+1": 6.01, "0": 9.55, "-1": 14.21, "-2": 19.71}, "formation_energy_with_fermi_level_in_mid_gap_eV": 8.91, "growth_for_these_energies": {"favours_the_defect": "most", "chemical_potentials_from_elements_at_0_K_eV": {"Ru": 0.0, "B": -1.6}, "in_equilibrium_with": ["N₂ gas at 1000 K and 1 bar", "elemental Ru"]}, "unpaired_electrons": {"+2": 1, "+1": 0, "0": 1, "-1": 2, "-2": 3}, "capture_of_a_carrier": {"charge_before": 0, "captures": "hole", "zero_phonon_line_eV": 3.53, "relaxation_energy_eV": 0.61, "mean_phonon_energy_meV": 112, "huang_rhys_factor": 5.5, "classical_barrier_to_nonradiative_capture_eV": 3.48, "emission_peak_if_radiative_eV": 2.92, "emission_width_at_300_K_eV": 0.62}}, "bader_charges": {"method": "Bader's partition of r²SCAN's density in our DFT code, on VASP's structures and spins, in units of e. They are usually much smaller than formal charges.", "by_the_cell's_charge": {"+2": {"guest": 1.49, "atom_that_it_replaces": 2.26, "nearest_neighbours": [{"element": "N", "count": 4, "mean_charge": -1.77, "in_the_perfect_crystal": -2.26}]}, "+1": {"guest": 1.26, "atom_that_it_replaces": 2.26, "nearest_neighbours": [{"element": "N", "count": 4, "mean_charge": -1.88, "in_the_perfect_crystal": -2.26}]}, "0": {"guest": 1.06, "atom_that_it_replaces": 2.26, "nearest_neighbours": [{"element": "N", "count": 4, "mean_charge": -2.01, "in_the_perfect_crystal": -2.26}]}, "−1": {"guest": 0.83, "atom_that_it_replaces": 2.26, "nearest_neighbours": [{"element": "N", "count": 4, "mean_charge": -2.11, "in_the_perfect_crystal": -2.26}]}, "−2": {"guest": 0.6, "atom_that_it_replaces": 2.26, "nearest_neighbours": [{"element": "N", "count": 4, "mean_charge": -2.21, "in_the_perfect_crystal": -2.26}]}}}, "second_code": {"method": "Our DFT code repeated the stable states in r²SCAN as single points on VASP's structures and spins, with its own PAW files and its own energies of the elements. It then searched each for a lower electronic state, with the spin free and the atoms held. The structures, the band edges, any change in a larger supercell and any hydrogen-like estimate are taken from the first calculation, so those aren't checked.", "levels_above_valence_band": {"(+2/+1)": {"VASP_eV": 0.09, "dft_eV": 0.09, "difference_as_percent_of_the_gap": 0.0}, "(+1/0)": {"VASP_eV": 3.53, "dft_eV": 3.55, "difference_as_percent_of_the_gap": 0.3}, "(0/−1)": {"VASP_eV": 4.66, "dft_eV": 4.65, "difference_as_percent_of_the_gap": -0.2}, "(−1/−2)": {"VASP_eV": 5.5, "dft_eV": 5.5, "difference_as_percent_of_the_gap": 0.0}}, "formation_energy_from_the_elements_in_mid_gap": {"VASP_eV": 10.8, "dft_eV": 10.51, "difference_as_percent": -2.7}, "search_by_charge": {"+2": "It found no state more than 0.05 eV lower.", "+1": "It found no state more than 0.05 eV lower.", "0": "It found no state more than 0.05 eV lower.", "−1": "It found no state more than 0.05 eV lower.", "−2": "It found no state more than 0.05 eV lower."}}, "g0w0": {"method": "Our DFT code ran G₀W₀ from r²SCAN, without spin–orbit coupling, on the host's own cell, with a k-mesh of 6×6×6, and on the defect's closed shells, with the supercell's 128 sites and one k-point. A closed shell's quasiparticle gives the level with the atoms held, and our own code corrects that for the cell's size, taking its charge as a point. VASP's energy of the relaxation that follows is added where an electron leaves, and subtracted where one arrives. A level that takes several electrons at once is the mean of its steps. These levels weren't converged in the cell's size or checked against measurements, and a d or f level can depend strongly on the functional from which G₀W₀ starts.", "host's_gap_eV": 6.64, "levels": {"(+2/+1)": {"r²SCAN's_level_as_percent_of_HSE06's_gap": 2, "G₀W₀'s_level_above_its_valence_band_eV": 0.24, "as_percent_of_its_gap": 4, "steps": [{"from_charge": 1, "to_charge": 2, "G₀W₀'s_level_with_the_atoms_held_eV": -0.07, "r²SCAN's_relaxation_energy_eV": 0.32}]}, "(+1/0)": {"r²SCAN's_level_as_percent_of_HSE06's_gap": 61, "G₀W₀'s_level_above_its_valence_band_eV": 3.75, "as_percent_of_its_gap": 56, "steps": [{"from_charge": 1, "to_charge": 0, "G₀W₀'s_level_with_the_atoms_held_eV": 4.33, "r²SCAN's_relaxation_energy_eV": 0.56, "change_in_a_larger_supercell_eV": -0.03}]}}}}, "HSE06": {"method": {"name": "HSE06 supercell at one k-point, with the atoms relaxed from where r²SCAN left them after a search in PBEsol, and corrected for its size, with r²SCAN's changes of energy in a larger supercell of 280 atoms", "program": "Our DFT code, after the semilocal runs in VASP 6.6.1, with our own scripts for the search, the relaxations and the size correction", "known_error": "As it's run here, against 33 measured levels of 4d and 5d metals on a site (21 in Si or Ge), this method was 0.12 eV off on average, or 10% of the gap (32% at worst), and mostly too high, where guessing mid-gap is 26% off. Any that it didn't find in the gap (6) count as at its edge. That passed our mark. The tests of the method as it's run here weren't blind: the calculation, and our rules for which values count, were refined after results on those cases had been seen, though nothing was fitted to them."}, "values": {"host_band_gap_eV": 5.79, "stable_charges": [1, 0, -1, -2], "transition_levels": [{"charges": "+1/0", "above_valence_band_eV": 3.29, "below_conduction_band_eV": 2.5}, {"charges": "0/-1", "above_valence_band_eV": 4.46, "below_conduction_band_eV": 1.33}, {"charges": "-1/-2", "above_valence_band_eV": 5.4, "below_conduction_band_eV": 0.39}], "capture_of_a_carrier": {"charge_before": 0, "captures": "hole", "zero_phonon_line_eV": 3.29, "relaxation_energy_eV": 0.6, "mean_phonon_energy_meV": 116, "huang_rhys_factor": 5.2, "classical_barrier_to_nonradiative_capture_eV": 3.02, "emission_peak_if_radiative_eV": 2.69, "emission_width_at_300_K_eV": 0.63}}}, "DD-RSH-CAM": {"method": {"name": "DD-RSH-CAM supercell at one k-point, with the atoms relaxed from where r²SCAN left them after a search in PBEsol, and corrected for its size, with r²SCAN's changes of energy in a larger supercell of 280 atoms", "program": "Our DFT code, after the semilocal runs in VASP 6.6.1, with our own scripts for the search, the relaxations and the size correction", "known_error": "As it's run here, against 31 measured levels of 4d and 5d metals on a site (21 in Si or Ge), this method was 0.17 eV off on average, or 13% of the gap (32% at worst), and mostly too high, where guessing mid-gap is 25% off. Any that it didn't find in the gap (6) count as at its edge. That passed our mark. It gave no value for 2 more. The tests of the method as it's run here weren't blind: the calculation, and our rules for which values count, were refined after results on those cases had been seen, though nothing was fitted to them."}, "values": {"host_band_gap_eV": 6.54, "stable_charges": [2, 1, 0, -1, -2], "transition_levels": [{"charges": "+2/+1", "above_valence_band_eV": 0.01, "below_conduction_band_eV": 6.53}, {"charges": "+1/0", "above_valence_band_eV": 3.72, "below_conduction_band_eV": 2.82}, {"charges": "0/-1", "above_valence_band_eV": 4.89, "below_conduction_band_eV": 1.65}, {"charges": "-1/-2", "above_valence_band_eV": 5.86, "below_conduction_band_eV": 0.68}], "capture_of_a_carrier": {"charge_before": 0, "captures": "hole", "zero_phonon_line_eV": 3.72, "relaxation_energy_eV": 0.64, "mean_phonon_energy_meV": 117, "huang_rhys_factor": 5.5, "classical_barrier_to_nonradiative_capture_eV": 3.7, "emission_peak_if_radiative_eV": 3.08, "emission_width_at_300_K_eV": 0.65}}}}, "agreement": "The functionals r²SCAN, HSE06 and DD-RSH-CAM agree that this defect can turn positive (a donor level) or negative (an acceptor level), but not on its charges: in r²SCAN and DD-RSH-CAM it is stable at a charge of +2, +1, 0, −1 and −2; in HSE06 at +1, 0, −1 and −2. A level counts here however deep it is, and needn't dope the crystal. Of the levels that can be compared, (0/−1) differs most: r²SCAN, HSE06 and DD-RSH-CAM put it 80%, 77% and 75% of the way up their gaps, and differ by 5% of the gap. These results aren't independent: the hybrids start from r²SCAN's structures and spins, or from each other's, and try no other charge, and r²SCAN takes HSE06's band edges.", "formation_energy_from_the_elements_in_mid_gap": {"about": "The guest comes from its element at 0 K, and any atom that it replaces returns to its own, so no compound limits their chemical potentials. The Fermi level is in the middle of HSE06's gap, and each method has its own lowest charge there. The elements have r²SCAN's structures and magnetic orders in each method, but for weak moments and moves worth under 0.05 eV, and any change that r²SCAN found in a larger supercell is added in each. Unless it's noted otherwise, the r²SCAN and rev-vdW-DF2 values are VASP's, shifted by our DFT code's difference from it on single points in r²SCAN. The HSE06 value comes from the same code and supercells as its levels, with no dispersion forces. The rev-vdW-DF2 value comes from single points in VASP on r²SCAN's structures and spins, at each charge within 0.5 eV of the lowest in r²SCAN. HSE06's and rev-vdW-DF2's formation energies haven't been checked against measurements. HSE06's value rests on elemental Ru, and a hybrid is poorly suited to a metal with partly filled d bands. The shift of VASP's values is 0.29 eV downwards.", "r²SCAN": {"program": "VASP, shifted towards our DFT code", "charge": 1, "energy_eV": 10.51}, "HSE06": {"program": "our DFT code", "charge": 1, "energy_eV": 10.2, "by_charge_with_fermi_level_at_valence_band_top_eV": {"+1": 7.31, "0": 10.6, "−1": 15.06, "−2": 20.46}}, "rev-vdW-DF2": {"program": "VASP, shifted towards our DFT code", "charge": 1, "energy_eV": 10.66}, "agreement": {"on_the_sign": "they agree", "spread_eV": 0.46, "spread_as_percent_of_the_mean_size": 4}}, "explaining_quantities": {"about": "These are for the first supercell, and the charges that came out stable, except those whose energy is only an estimate. Each functional relaxes from the last one's structure, and stops once it's predicted to gain under 8 meV more (16 in r²SCAN, after its first step), so distances may be a few hundredths of an Å off its own minimum, or still the last one's. One k-point can split bonds that should be equal, by as much as 6% for a soft centre in a narrow gap, and so a splitting of that size doesn't show a real distortion. A guest's move off its site may be false too. Orbitals are Kohn–Sham ones at the supercell's one k-point, which misses the band edges, and count from that functional's own valence-band top with no correction for the cell's charge, so they aren't transition levels. The nearest atoms needn't all be bonded.", "host_band_edges_on_r²SCAN's_structure_with_the_mean_potentials_aligned": {"r²SCAN": {"valence_band_top_eV": 0.0, "conduction_band_bottom_eV": 4.98}, "HSE06": {"valence_band_top_eV": -0.7, "conduction_band_bottom_eV": 5.09}}, "host_static_permittivity_in_r²SCAN_principal_values": [6.9, 6.9, 6.9], "r²SCAN": {"moments_and_shares": "within VASP's atomic spheres", "nearest_atoms_of_the_replaced_atom_Å": {"N": [1.56, 1.56, 1.56, 1.56]}, "by_charge": {"+2": {"nearest_atoms_Å": {"N": [1.8, 1.82, 1.82, 1.83]}, "guest_off_its_site_Å": 0.03, "largest_move_of_a_host_atom_Å": 0.27, "the_cell's_moment_μB": 1, "moment_on_the_guest_μB": 0.69, "highest_filled_orbital": {"eV": -0.34, "percent_on_the_guest": 7}, "lowest_empty_orbital": {"eV": 0.04, "percent_on_the_guest": 68}}, "+1": {"no_atom_moved_in_this_functional": true, "nearest_atoms_Å": {"N": [1.83, 1.83, 1.84, 1.84]}, "guest_off_its_site_Å": 0.02, "largest_move_of_a_host_atom_Å": 0.28, "the_cell's_moment_μB": 0, "highest_filled_orbital": {"eV": 0.44, "percent_on_the_guest": 74}, "lowest_empty_orbital": {"eV": 3.21, "percent_on_the_guest": 63}}, "0": {"nearest_atoms_Å": {"N": [1.86, 1.87, 1.88, 1.88]}, "guest_off_its_site_Å": 0.11, "largest_move_of_a_host_atom_Å": 0.37, "the_cell's_moment_μB": 1, "moment_on_the_guest_μB": 0.6, "highest_filled_orbital": {"eV": 3.03, "percent_on_the_guest": 64}, "lowest_empty_orbital": {"eV": 3.88, "percent_on_the_guest": 64}}, "-1": {"nearest_atoms_Å": {"N": [1.88, 1.89, 1.9, 1.9]}, "guest_off_its_site_Å": 0.06, "largest_move_of_a_host_atom_Å": 0.36, "the_cell's_moment_μB": 2, "moment_on_the_guest_μB": 1.16, "highest_filled_orbital": {"eV": 3.83, "percent_on_the_guest": 63}, "lowest_empty_orbital": {"eV": 4.32, "percent_on_the_guest": 62}}, "-2": {"nearest_atoms_Å": {"N": [1.91, 1.91, 1.92, 1.92]}, "guest_off_its_site_Å": 0.01, "largest_move_of_a_host_atom_Å": 0.36, "the_cell's_moment_μB": 3, "moment_on_the_guest_μB": 1.67, "highest_filled_orbital": {"eV": 4.2, "percent_on_the_guest": 61}, "lowest_empty_orbital": {"eV": 5.31, "percent_on_the_guest": 54}}}}, "HSE06": {"moments_and_shares": "Hirshfeld's and Voronoi's, in our DFT code", "nearest_atoms_of_the_replaced_atom_Å": {"N": [1.56, 1.56, 1.56, 1.56]}, "by_charge": {"+1": {"nearest_atoms_Å": {"N": [1.82, 1.82, 1.83, 1.83]}, "guest_off_its_site_Å": 0.02, "largest_move_of_a_host_atom_Å": 0.27, "the_cell's_moment_μB": 0, "highest_filled_orbital": {"eV": 0.03, "percent_on_the_guest": 57}, "lowest_empty_orbital": {"eV": 4.19, "percent_on_the_guest": 40}}, "0": {"nearest_atoms_Å": {"N": [1.85, 1.86, 1.86, 1.86]}, "guest_off_its_site_Å": 0.11, "largest_move_of_a_host_atom_Å": 0.35, "the_cell's_moment_μB": 1, "moment_on_the_guest_μB": 0.55, "highest_filled_orbital": {"eV": 2.97, "percent_on_the_guest": 42}, "lowest_empty_orbital": {"eV": 4.9, "percent_on_the_guest": 41}}, "-1": {"nearest_atoms_Å": {"N": [1.87, 1.89, 1.89, 1.9]}, "guest_off_its_site_Å": 0.05, "largest_move_of_a_host_atom_Å": 0.35, "the_cell's_moment_μB": 2, "moment_on_the_guest_μB": 1.08, "highest_filled_orbital": {"eV": 3.82, "percent_on_the_guest": 42}, "lowest_empty_orbital": {"eV": 5.34, "percent_on_the_guest": 38}}, "-2": {"nearest_atoms_Å": {"N": [1.91, 1.91, 1.91, 1.92]}, "guest_off_its_site_Å": 0.01, "largest_move_of_a_host_atom_Å": 0.35, "the_cell's_moment_μB": 3, "moment_on_the_guest_μB": 1.56, "highest_filled_orbital": {"eV": 4.39, "percent_on_the_guest": 40}, "lowest_empty_orbital": {"eV": 6.32, "percent_on_the_guest": 21}}}}, "DD-RSH-CAM": {"moments_and_shares": "Hirshfeld's and Voronoi's, in our DFT code", "nearest_atoms_of_the_replaced_atom_Å": {"N": [1.56, 1.56, 1.56, 1.56]}, "by_charge": {"+2": {"nearest_atoms_Å": {"N": [1.79, 1.8, 1.81, 1.81]}, "guest_off_its_site_Å": 0.03, "largest_move_of_a_host_atom_Å": 0.25, "the_cell's_moment_μB": 1, "moment_on_the_guest_μB": 0.73, "highest_filled_orbital": {"eV": -0.39, "percent_on_the_guest": 0}, "lowest_empty_orbital": {"eV": 1.98, "percent_on_the_guest": 60}}, "+1": {"nearest_atoms_Å": {"N": [1.82, 1.82, 1.83, 1.83]}, "guest_off_its_site_Å": 0.02, "largest_move_of_a_host_atom_Å": 0.26, "the_cell's_moment_μB": 0, "highest_filled_orbital": {"eV": -0.25, "percent_on_the_guest": 44}, "lowest_empty_orbital": {"eV": 5.09, "percent_on_the_guest": 40}}, "0": {"nearest_atoms_Å": {"N": [1.85, 1.86, 1.86, 1.86]}, "guest_off_its_site_Å": 0.1, "largest_move_of_a_host_atom_Å": 0.35, "the_cell's_moment_μB": 1, "moment_on_the_guest_μB": 0.57, "highest_filled_orbital": {"eV": 2.88, "percent_on_the_guest": 41}, "lowest_empty_orbital": {"eV": 5.79, "percent_on_the_guest": 40}}, "-1": {"nearest_atoms_Å": {"N": [1.87, 1.89, 1.89, 1.9]}, "guest_off_its_site_Å": 0.05, "largest_move_of_a_host_atom_Å": 0.35, "the_cell's_moment_μB": 2, "moment_on_the_guest_μB": 1.14, "highest_filled_orbital": {"eV": 3.77, "percent_on_the_guest": 42}, "lowest_empty_orbital": {"eV": 6.22, "percent_on_the_guest": 37}}, "-2": {"nearest_atoms_Å": {"N": [1.91, 1.91, 1.91, 1.92]}, "guest_off_its_site_Å": 0.01, "largest_move_of_a_host_atom_Å": 0.35, "the_cell's_moment_μB": 3, "moment_on_the_guest_μB": 1.66, "highest_filled_orbital": {"eV": 4.38, "percent_on_the_guest": 40}, "lowest_empty_orbital": {"eV": 7.21, "percent_on_the_guest": 14}}}}}, "structure": {"host": {"relaxed_in": "r²SCAN", "relaxed_by": "our DFT code", "cell": {"a": 3.61}, "sites": [["B", "4a", 0, 0, 0], ["N", "4c", 0.25, 0.25, 0.25]], "starting_structure": "a measured one from the Crystallography Open Database"}, "defect_in_r²SCAN": {"supercell_vectors_Å": [[-7.219, 0.0, 7.219], [0.0, 7.219, 7.219], [-7.219, 7.219, 0.0]], "the_16_nearest_atoms_from_the_guest_by_charge_Å": {"+2": [["N", -1.08, -1.04, 1.01], ["N", 1.09, 1.05, 1.01], ["N", 1.06, -1.02, -1.08], ["N", -1.06, 1.03, -1.08], ["B", 0.01, -1.86, 1.82], ["B", 0.0, 1.87, 1.83], ["B", -1.87, 0.01, 1.84], ["B", 1.88, -0.01, 1.84], ["B", -1.87, -1.86, -0.05], ["B", 1.87, -1.86, -0.03], ["B", -1.87, 1.87, -0.03], ["B", 0.0, -1.85, -1.89], ["B", 1.87, 1.87, -0.05], ["B", 0.01, 1.86, -1.89], ["B", -1.86, -0.01, -1.9], ["B", 1.87, 0.01, -1.9]], "+1": [["N", -1.07, -1.06, 1.04], ["N", 1.06, 1.07, 1.04], ["N", 1.06, -1.05, -1.08], ["N", -1.05, 1.06, -1.08], ["B", -0.01, -1.86, 1.84], ["B", -1.86, 0.0, 1.84], ["B", 1.86, 0.01, 1.84], ["B", 0.01, 1.86, 1.83], ["B", -1.86, -1.85, -0.02], ["B", 1.86, -1.85, -0.03], ["B", 1.85, 1.86, -0.02], ["B", -1.86, 1.86, -0.03], ["B", 0.01, -1.85, -1.87], ["B", -1.85, 0.01, -1.87], ["B", 1.85, -0.01, -1.87], ["B", -0.01, 1.86, -1.87]], "0": [["N", 1.12, -1.13, -0.96], ["N", -1.04, -1.05, 1.15], ["N", 1.05, 1.05, 1.15], ["N", -1.13, 1.14, -0.97], ["B", 0.04, -1.87, -1.74], ["B", 1.87, -0.04, -1.74], ["B", -1.87, 0.04, -1.74], ["B", -0.04, 1.87, -1.74], ["B", -1.84, -1.84, 0.13], ["B", 1.84, 1.84, 0.13], ["B", 1.86, -1.86, 0.09], ["B", -1.86, 1.87, 0.09], ["B", -1.84, -0.01, 1.94], ["B", -0.01, -1.84, 1.94], ["B", 1.84, 0.01, 1.94], ["B", 0.02, 1.84, 1.94]], "-1": [["N", 1.08, 1.08, 1.09], ["N", -1.06, -1.06, 1.16], ["N", -1.06, 1.16, -1.07], ["N", 1.15, -1.07, -1.07], ["B", -1.81, -1.81, 0.09], ["B", -1.81, 0.08, -1.81], ["B", 0.08, -1.82, -1.81], ["B", -1.8, 1.87, 0.0], ["B", 1.87, 0.0, -1.8], ["B", -1.8, 0.0, 1.88], ["B", 0.0, 1.87, -1.8], ["B", 1.87, -1.81, 0.0], ["B", 0.01, -1.81, 1.88], ["B", 1.86, 1.86, 0.06], ["B", 0.05, 1.86, 1.87], ["B", 1.86, 0.05, 1.87]], "-2": [["N", 1.11, -1.11, -1.1], ["N", -1.11, 1.11, -1.1], ["N", -1.1, -1.1, 1.12], ["N", 1.1, 1.11, 1.12], ["B", 0.04, -1.83, -1.81], ["B", -1.82, 0.04, -1.81], ["B", 1.83, -0.03, -1.81], ["B", -0.04, 1.83, -1.81], ["B", -1.82, -1.82, 0.05], ["B", 1.82, 1.82, 0.05], ["B", -1.82, 1.83, -0.03], ["B", 1.83, -1.83, -0.03], ["B", -1.82, -0.03, 1.84], ["B", -0.03, -1.82, 1.84], ["B", 0.04, 1.82, 1.84], ["B", 1.82, 0.03, 1.84]]}}}, "notes": {"on all the methods": ["Charges from +3 to −3 were calculated, in a supercell of 128 atoms whose images lie 10.2 Å apart. There, at one mean-value k-point, away from Γ, VASP relaxed 44 defect structures with PBEsol, and then, with r²SCAN, the best at each charge that the defect held. A relaxation stops, often at its first step in the second functional, once it is predicted to gain under 4 meV more in the first or 8 meV in the second (16 after its first step), and that gain is counted. One that runs out of steps may have up to 50 meV left. The size correction (after Kumagai and Oba) uses a static permittivity of 6.9. Of the structures in PBEsol, 20 began from random distortions, at charges of +2, +1, 0, −1 and −2. Where PBEsol left other forms near the best there, the lowest few were relaxed in r²SCAN too. That stage found no clearly lower state that is counted.", "Only the nearest neighbours are listed, so longer bonds may be left out.", "Every value leaves out spin–orbit coupling, which in r²SCAN hardly changes the host's gap.", "The host was relaxed with its symmetry kept. On a coarser k-mesh that both codes took, VASP's gap with the supercell's PAW files differs from our DFT code's in HSE06 by −0.008 eV (−0.1%), and in DD-RSH-CAM by −0.005 eV (−0.1%).", "DD-RSH-CAM's share of exact exchange comes from the electronic permittivity in r²SCAN, and wasn't made self-consistent. Fitted to the screening in the random-phase approximation on r²SCAN's bands, its inverse range is 1.65 Å⁻¹.", "The search can still miss a lower structure. In 91 settled defects of a random sample, twelve further random starting structures at each charge that they held lowered the least energy at some Fermi level by over 0.1 eV in 11, in r²SCAN's first supercell. The median of those falls was 0.4 eV (17% of the gap), and the largest 1.9 eV. Counting unstable charges too, 27 of 424 states fell by over 0.1 eV. This record's values include no such further random structures.", "To scale any error here, 0.1 eV is 1.7% of this crystal's gap in HSE06. The tests and other runs of ours that the methods' notes cite mostly used earlier builds of the programs."], "on r²SCAN": ["Aligned by the mean electrostatic potential, HSE06's valence-band top lies 0.70 eV below r²SCAN's, and its conduction-band bottom 0.11 eV above r²SCAN's, whose gap is 4.98 eV with the supercell's settings. Unless it is said below, a deep level stays put while those edges move, so its depth changes by that edge's shift.", "With r²SCAN, VASP also relaxed the states that are stable or nearly so in a larger supercell, of 280 atoms whose images lie 13.0 Å apart, and corrected them likewise. That changed their energies by −0.19 eV at +2, −0.19 eV at +1, −0.22 eV at 0, −0.37 eV at −1 and −0.58 eV at −2. The results include those changes, while the structures and the relaxation that follows a capture are the first cell's. Any other charge takes the change of the nearest one that was repeated. Counting from the valence-band top, the first cell alone gave (+2/+1) at 0.09 eV; (+1/0) at 3.56 eV; (0/−1) at 4.81 eV; (−1/−2) at 5.71 eV. A still larger cell might move (0/−1), (−1/−2) and the formation energy by up to as much again, either way.", "At a charge of −1, with two unpaired electrons and 73% of the atoms' spin on one Ru, it has 4 N at 1.88 to 1.90 Å, where B had 4 N at 1.56 Å. At a charge of −2, with three unpaired electrons and 71% of the atoms' spin on one Ru, it has 4 N at 1.92 Å, where B had 4 N at 1.56 Å. At a charge of 0, with one unpaired electron and 71% of the atoms' spin on one Ru, it has 4 N at 1.87 Å, where B had 4 N at 1.56 Å. At a charge of +1, it has 4 N at 1.84 Å, where B had 4 N at 1.56 Å. At a charge of +2, with one unpaired electron and 72% of the atoms' spin on one Ru, it has 4 N at 1.80 to 1.83 Å, where B had 4 N at 1.56 Å.", "At a charge of 0 the defect can capture a hole from the valence-band top, which frees 3.53 eV. The atoms then move, by 1.4 amu^½ Å in mass-weighted distance, and give 0.61 eV to phonons, so the emission peaks at 2.92 eV. Of that relaxation, 0.16 eV is the correction for the cell's size, mostly for the ions' polarisation beyond it. The motion and its forces are only those within the cell. By the forces that set off that motion, the phonons' mean energy is 112 meV, and so the Huang–Rhys factor is 5.5. That makes the band 0.62 eV wide at half its height in the cold, and 0.62 eV at 300 K. The two states' parabolas cross 3.5 eV up, which is the classical barrier to capture without light. Any error in HSE06's gap passes into these energies. Stiff modes rule the phonons' mean energy, so the Huang–Rhys factor is a lower bound. This isn't the light of a transition within Ru's own d or f shells, which wasn't calculated. In our tests of an earlier version of this method in GaN, emission peaks were 0.15 to 0.9 eV too low, or 4 to 26% of its gap.", "Where Ru has a partly filled d or f shell, its levels are less sure, since r²SCAN misplaces such a shell. That near the valence-band top, and at so high a charge, (+2/+1) may not lie in the gap at all, given the error of the correction for the cell's size. That near the conduction-band bottom, and at so high a charge, (−1/−2) may not lie in the gap at all, given the error of the correction for the cell's size.", "With the Fermi level at the valence-band top, the formation energy is 8.00 eV at a charge of +3 and 26.83 eV at −3. By these runs those charges are never stable, and in a larger cell the defect may not keep them.", "N₂ is taken as no richer than at 1000 K and 1 bar, and all else is at 0 K.", "The supercell's shape and volume were held, and the strain around this Ru reaches its images, so the formation energies may be too high or too low.", "The size correction reaches 1.6 eV in the first supercell, so the energy at a charge of +2 is less sure. The level (+2/+1) lies inside r²SCAN's own valence band, and would leave the gap if it moved with that edge to HSE06's. HSE06 often makes so wide a gap too narrow, by a few tenths of an eV or, in the widest, by over 2 eV, so levels may lie further from one edge or both than is given, and one just inside the true gap may be missed. The edges' error also passes into the formation energies of charged states, and of those with a shallow or localised carrier.", "The chemical potentials rest on energies at 0 K in r²SCAN, by our DFT code, of the elements, the host and any competing phases, each relaxed within its symmetry and searched for lower magnetic states in small cells. Those phases were picked from lists of known and predicted crystals by earlier calculations and learned potentials' estimates, so one may have been missed. Unmeasured cells that seem to be only the host with a little of the guest weren't counted."], "on HSE06": ["Our DFT code then relaxed the perfect cell and seven of the defect's structures in HSE06, on the same lattice. The perfect cell's atoms hardly moved. The valence-band top is the perfect cell's highest level, moved by HSE06's step from its k-point to the true top, and the gap of 5.8 eV is HSE06's by our DFT code.", "At each structure's end our DFT code searched for a lower electronic state, with the net spin free. The atoms were held in that search, so it can miss a state that is lower only once they have moved. At a charge of +3 it found a state 0.51 eV lower, with a net moment of 2.0 μB, which isn't counted, since a carrier is in a band or a wide orbital there, which gains too much by exchange with itself in so small a cell.", "With r²SCAN, VASP also relaxed the states that are stable or nearly so in a larger supercell, of 280 atoms whose images lie 13.0 Å apart, and corrected them likewise. That changed their energies by −0.19 eV at +2, −0.19 eV at +1, −0.22 eV at 0, −0.37 eV at −1 and −0.58 eV at −2. HSE06 wasn't run in that cell, and its energies at those charges are given the same changes. A still larger cell might move a level by up to as much again, either way. Any other charge takes the change of the nearest one that was repeated.", "As the Fermi level rises through the gap, the defect's charge goes from +1 to 0, then −1, then −2. (+1/0) lies 3.29 eV above the valence-band top and 2.50 eV below the conduction-band bottom. (0/−1) lies 4.46 eV above the valence-band top and 1.33 eV below the conduction-band bottom. (−1/−2) lies 5.40 eV above the valence-band top and 0.39 eV below the conduction-band bottom.", "Counting from the valence-band top, the study from r²SCAN's energies, in the same gap, has (+2/+1) at 0.09 eV; (+1/0) at 3.53 eV; (0/−1) at 4.66 eV; (−1/−2) at 5.50 eV.", "At a charge of −1, with two unpaired electrons and 54% of the atoms' spin on one Ru, it has 4 N at 1.87 to 1.90 Å, where B had 4 N at 1.56 Å. At a charge of 0, with one unpaired electron and 55% of the atoms' spin on one Ru, it has 4 N at 1.86 Å, where B had 4 N at 1.56 Å. At a charge of −2, with three unpaired electrons and 52% of the atoms' spin on one Ru, it has 4 N at 1.91 Å, where B had 4 N at 1.56 Å. At a charge of +1, it has 4 N at 1.82 Å, where B had 4 N at 1.56 Å.", "The defect's own relaxation in HSE06 gained 0.04 eV at +3, 0.03 eV at +2, 0.02 eV at +1, 0.03 eV at 0, 0.01 eV at −1, 0.00 eV at −2 and 0.00 eV at −3.", "At a charge of 0 the defect can capture a hole from the valence-band top, which frees 3.29 eV. The atoms then move, by 1.4 amu^½ Å in mass-weighted distance, and give 0.60 eV to phonons, so the emission peaks at 2.69 eV. Of that relaxation, 0.17 eV is the correction for the cell's size, mostly for the ions' polarisation beyond it. The motion and its forces are only those within the cell. By the forces that set off that motion, the phonons' mean energy is 116 meV, and so the Huang–Rhys factor is 5.2. That makes the band 0.62 eV wide at half its height in the cold, and 0.63 eV at 300 K. The two states' parabolas cross 3.0 eV up, which is the classical barrier to capture without light. Any error in HSE06's gap passes into these energies. Stiff modes rule the phonons' mean energy, so the Huang–Rhys factor is a lower bound. This isn't the light of a transition within Ru's own d or f shells, which wasn't calculated. This hybrid's light, as it's calculated here, wasn't checked against measurement.", "Where Ru has a partly filled d or f shell, its levels are less sure, since its starting structures and spins come from semilocal functionals, and a hybrid too can misplace such a shell.", "HSE06 often makes so wide a gap too narrow, by a few tenths of an eV or, in the widest, by over 2 eV, so levels may lie further from one edge or both than is given, and one just inside the true gap may be missed."], "on DD-RSH-CAM": ["Our DFT code then relaxed the perfect cell and seven of the defect's structures in DD-RSH-CAM, on the same lattice. The perfect cell's atoms hardly moved. The valence-band top is the perfect cell's highest level, moved by DD-RSH-CAM's step from its k-point to the true top, and the gap of 6.5 eV is DD-RSH-CAM's by our DFT code. DD-RSH-CAM's share of exact exchange falls from 100% at short range to 22% at long range, which is the inverse of the crystal's electronic permittivity, and is half way between at 0.3 Å.", "At each structure's end our DFT code searched for a lower electronic state, with the net spin free. The atoms were held in that search, so it can miss a state that is lower only once they have moved. At a charge of +3 it found a state 0.67 eV lower, with a net moment of 2.0 μB, which isn't counted, since a carrier is in a band or a wide orbital there, which gains too much by exchange with itself in so small a cell.", "With r²SCAN, VASP also relaxed the states that are stable or nearly so in a larger supercell, of 280 atoms whose images lie 13.0 Å apart, and corrected them likewise. That changed their energies by −0.19 eV at +2, −0.19 eV at +1, −0.22 eV at 0, −0.37 eV at −1 and −0.58 eV at −2. DD-RSH-CAM wasn't run in that cell, and its energies at those charges are given the same changes. A still larger cell might move a level by up to as much again, either way. Any other charge takes the change of the nearest one that was repeated.", "As the Fermi level rises through the gap, the defect's charge goes from +2 to +1, then 0, then −1, then −2. (+2/+1) lies 0.01 eV above the valence-band top and 6.53 eV below the conduction-band bottom. (+1/0) lies 3.72 eV above the valence-band top and 2.82 eV below the conduction-band bottom. (0/−1) lies 4.89 eV above the valence-band top and 1.65 eV below the conduction-band bottom. (−1/−2) lies 5.86 eV above the valence-band top and 0.68 eV below the conduction-band bottom.", "Counting from the valence-band top, the study from r²SCAN's energies, in HSE06's gap of 5.8 eV, has (+2/+1) at 0.09 eV; (+1/0) at 3.53 eV; (0/−1) at 4.66 eV; (−1/−2) at 5.50 eV. That puts (+2/+1) 5.70 eV, (+1/0) 2.26 eV, (0/−1) 1.13 eV and (−1/−2) 0.29 eV below HSE06's conduction-band bottom.", "At a charge of −1, with two unpaired electrons and 57% of the atoms' spin on one Ru, it has 4 N at 1.87 to 1.90 Å, where B had 4 N at 1.56 Å. At a charge of 0, with one unpaired electron and 58% of the atoms' spin on one Ru, it has 4 N at 1.86 Å, where B had 4 N at 1.56 Å. At a charge of −2, with three unpaired electrons and 55% of the atoms' spin on one Ru, it has 4 N at 1.91 Å, where B had 4 N at 1.56 Å. At a charge of +1, it has 4 N at 1.82 Å, where B had 4 N at 1.56 Å. At a charge of +2, with one unpaired electron and 73% of the atoms' spin on one Ru, it has 4 N at 1.80 Å, where B had 4 N at 1.56 Å.", "The defect's own relaxation in DD-RSH-CAM gained 0.03 eV at +3, 0.04 eV at +2, 0.03 eV at +1, 0.04 eV at 0, 0.02 eV at −1, 0.00 eV at −2 and 0.01 eV at −3.", "At a charge of 0 the defect can capture a hole from the valence-band top, which frees 3.72 eV. The atoms then move, by 1.4 amu^½ Å in mass-weighted distance, and give 0.64 eV to phonons, so the emission peaks at 3.08 eV. Of that relaxation, 0.17 eV is the correction for the cell's size, mostly for the ions' polarisation beyond it. The motion and its forces are only those within the cell. By the forces that set off that motion, the phonons' mean energy is 117 meV, and so the Huang–Rhys factor is 5.5. That makes the band 0.64 eV wide at half its height in the cold, and 0.65 eV at 300 K. The two states' parabolas cross 3.7 eV up, which is the classical barrier to capture without light. Any error in DD-RSH-CAM's gap passes into these energies. Stiff modes rule the phonons' mean energy, so the Huang–Rhys factor is a lower bound. This isn't the light of a transition within Ru's own d or f shells, which wasn't calculated. This hybrid's light, as it's calculated here, wasn't checked against measurement.", "Where Ru has a partly filled d or f shell, its levels are less sure, since its starting structures and spins come from semilocal functionals, and a hybrid too can misplace such a shell. That near the valence-band top, and at so high a charge, (+2/+1) may not lie in the gap at all, given the error of the correction for the cell's size."]}, "run_times": ["HSE06 single point, with a search for lower states, in our DFT code, 2 runs (128 atoms): 215 to 273 s each on 8 vCPUs (AMD EPYC, Intel Xeon).", "HSE06 relaxation, with a search for lower states, in our DFT code, 8 runs (128 atoms): 81 to 3,162 s each on 8 vCPUs (AMD EPYC, Intel Xeon).", "HSE06 band edges of the host in our DFT code (2 atoms): 5 s on 16 vCPUs (AMD EPYC).", "DD-RSH-CAM single point, with a search for lower states, in our DFT code, 2 runs (128 atoms): 149 to 271 s each on 8 vCPUs (AMD EPYC).", "DD-RSH-CAM relaxation, with a search for lower states, in our DFT code, 8 runs (128 atoms): 178 to 5,245 s each on 8 vCPUs (AMD EPYC, Intel Xeon).", "DD-RSH-CAM band edges of the host in our DFT code (2 atoms): 8 s on 16 vCPUs (AMD EPYC).", "HSE06 single point of a reference in our DFT code, 2 runs (2 to 12 atoms): 19 to 31 s each on 8 vCPUs (AMD EPYC).", "r²SCAN single point, with a search for lower states, in our DFT code, 6 runs (128 atoms): 38 to 217 s each on 8 vCPUs (AMD EPYC, Intel Xeon).", "r²SCAN single point of a reference in our DFT code, 2 runs (2 to 12 atoms): 3 to 7 s each on 8 vCPUs (AMD EPYC).", "G₀W₀ of the host in our DFT code (2 atoms): 7 s on 16 vCPUs (AMD EPYC).", "G₀W₀ of a doped supercell in our DFT code (128 atoms): 68 s on 16 vCPUs (Intel Xeon)."]}